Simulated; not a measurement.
{"material": "Pm-3m ScPt₃(100) on C2/c Cu₆Sn₅(110)", "family": "joints between two conductors", "design": {"substrate": "Cu6Sn5", "film": "ScPt3", "fit": 1}, "method": "One abrupt interface between two stoichiometric slabs in vacuum, at 0 K, with the film strained to the substrate. Each crystal was relaxed beforehand in r²SCAN+rVV10 in VASP. The learned potential PET-MAD ranked its faces and endings, and with D3 chose the arrangement, and but for a ferromagnet set the film's thinning and inner displacements and each slab's far face, which DFT holds as they are. r²SCAN+rVV10 in our DFT code (PAW, 480 eV, dipole correction) relaxed up to 6 Å on each side of the interface, and the same atoms of each slab alone, for up to three pairs of endings. The values are those of the pair with the highest work of separation less what its two cuts cost in the potential.", "check_against_measurements": {"summary": "The works were compared with published values for 30 pairs. The 6 pairs of solid elements, whose values rest on estimated surface energies, were 0.27 J/m² off (root mean square), but the 24 of a metal on a carbide, nitride or boride, mostly measured as liquid drops and then raised by 28% (the median by which the solid metals' calculated surface energies exceed their liquids' measured surface tensions), were 1.3 J/m² too high on average, and their differences hardly beat predicting none (1.15 against 1.26 J/m²). The work functions of 41 faces, nearly all of elements, were 0.31 eV off, and 0.11 eV too low on average. Works between other compounds, and the distance, are unchecked. About a fifth of the library was added after this comparison: most of its magnets, ordered alloys and semimetals, every crystal of over 24 atoms, and those with Pr, Nd or a noble gas.", "properties": {"work of separation": {"bar": "missed, with an error in a change of 1.18 J/m², against a bar of 0.45 and 1.44 for predicting no change", "least_change_taken_as_resolved": "1.45 J/m²"}, "contact potential": {"bar": "missed, with an error in a change of 0.41 eV, against a bar of 0.30 and 0.82 for predicting no change", "least_change_taken_as_resolved": "0.45 eV"}}}, "known_limit": "Where a line on other endings gives only their values, their warnings weren't printed. Such an ending may have a field, charge in its bands, next to no gap or rearranged atoms, as about half of those in a test of junctions did.", "warnings": ["Nothing tests whether the two crystals would react, or whether this interface could be grown. Other faces, endings or oxygen contents can give very different values."], "caution": "Some of these results are doubtful; see the notes after them.", "substrate": {"formula": "Cu6Sn5", "space_group": "C2/c", "lattice_lengths_A": [10.944, 7.237, 9.824], "face": "(110)", "cells_in_the_ending": 1, "outer_planes_before_relaxing": "Cu₂, Sn at 0.3 Å, Cu₂Sn₂ at 1.3 Å, Cu at 1.6 Å", "bare_work_function_eV": 4.34}, "film": {"formula": "ScPt3", "space_group": "Pm-3m", "lattice_lengths_A": [3.973, 3.973, 3.973], "face": "(100)", "cells_in_the_ending": 1, "outer_planes_before_relaxing": "Pt₂, ScPt at 2.0 Å", "bare_work_function_eV": 5.25}, "fit": "8 cells of ScPt₃(100) on 2 of Cu₆Sn₅(110), with [01-1] along [1-12], in 127.9 Å² and 184 atoms; the film is strained by +4.4% and −3.1% in the plane and −0.2% along its normal", "values": {"work_of_separation_J_per_m2": 3.37, "shortest_distance_across_A": 2.51, "contact_potential_eV": 0.91}, "standard_errors": {}, "definitions": {"work_of_separation_J_per_m2": "The energy to part the interface into two relaxed slabs, with the film still strained.", "shortest_distance_across_A": "The shortest distance between an atom of the substrate and one of the film.", "contact_potential_eV": "The film's work function less the substrate's, on the bare faces that join."}, "search": ["the learned potential PET-MAD, with D3's dispersion, relaxed 48 placings of 6 pairs of endings, and has a work of separation of 3.53 J/m² for this one", "Cu₆Sn₅ ends, before relaxing and in one cell of its face, in Cu₂, Sn at 0.3 Å, Cu₂Sn₂ at 1.3 Å, Cu at 1.6 Å", "ScPt₃ ends, before relaxing and in one cell of its face, in Pt₂, ScPt at 2.0 Å"], "other_endings": ["in the same DFT with Cu₆Sn₅ ending in CuSn, Cu₂Sn₂ at 1.0 Å, Cu at 1.3 Å, Sn at 1.9 Å, which ranks 0.19 J/m² behind: contact potential +0.80 eV and work of separation 3.17 J/m²", "in the same DFT with ScPt₃ ending in ScPt, Pt₂ at 2.0 Å, which ranks 0.49 J/m² behind: contact potential +0.28 eV and work of separation 2.90 J/m²"], "bonding": "shortest distance across 2.51 Å (Pt–Cu, the film's atom first); contacts within 1.17 times their covalent radii and 0.7 Å of both atoms' shortest: Pt–Cu 31.3 per nm² at 2.51–2.85 Å, Pt–Sn 18.8 per nm² at 2.68–3.21 Å", "structure": {"cell_A": [[-5.335, 9.747, 0.0], [-7.785, -9.747, 0.0], [0.0, 0.0, 35.84]], "symbols": "Sn Sn Cu Cu Sn Sn Sn Cu Cu Cu Sn Cu Cu Sn Cu Cu Cu Sn Sn Sn Cu Cu Sn Sn Cu Cu Sn Sn Sn Cu Cu Cu Sn Cu Cu Sn Cu Cu Cu Sn Sn Sn Cu Cu Sn Sn Cu Cu Sn Sn Sn Cu Cu Cu Sn Cu Cu Sn Cu Cu Cu Sn Sn Sn Cu Cu Sn Sn Cu Cu Sn Sn Sn Cu Cu Cu Sn Cu Cu Sn Cu Cu Cu Sn Sn Sn Cu Cu Sc Pt Pt Pt Sc Pt Pt Pt Sc Pt Pt Pt Sc Pt Pt Pt Sc Pt Pt Pt Sc Pt Pt Pt Sc Pt Pt Pt Sc Pt Pt Pt Sc Pt Pt Pt Sc Pt Pt Pt Sc Pt Pt Pt Sc Pt Pt Pt Sc Pt Pt Pt Sc Pt Pt Pt Sc Pt Pt Pt Sc Pt Pt Pt Sc Pt Pt Pt Sc Pt Pt Pt Sc Pt Pt Pt Sc Pt Pt Pt Sc Pt Pt Pt Sc Pt Pt Pt Sc Pt Pt Pt Sc Pt Pt Pt", "substrate_atoms": 88, "positions_from_the_learned_potential_A": [[-4.9, 4.54, 6.62], [-9.52, -5.9, 7.01], [-5.26, 7.02, 7.52], [-6.03, 2.31, 7.58], [-3.81, 0.71, 7.51], [-6.72, -0.26, 8.23], [-8.88, -3.19, 8.33], [-11.03, -1.66, 8.62], [-3.88, 3.14, 8.7], [-1.66, 1.82, 8.77], [-4.31, 5.66, 9.46], [-9.08, -0.53, 9.69], [-9.73, -5.42, 9.78], [-6.17, 3.03, 10.13], [-10.05, -2.85, 10.72], [-7.84, -4.17, 10.86], [-0.68, 0.63, 10.91], [-3.06, 1.97, 10.95], [-11.5, -0.65, 11.08], [-7.97, -1.7, 11.96], [-4.53, 6.54, 11.99], [-5.34, 1.69, 12.28], [-10.07, -4.86, 12.42], [-5.6, 4.24, 13.05], [-10.44, -2.13, 13.22], [-3.33, 2.69, 13.47], [-1.04, 1.21, 13.59], [-4.22, 0.37, 14.43], [-5.01, 7.16, 14.56], [-8.59, -1.05, 14.51], [-9.06, -6.1, 14.59], [-5.85, 2.27, 15.59], [-9.46, -3.41, 15.32], [-6.52, -0.19, 15.53], [-6.02, 4.96, 15.55], [-3.64, 3.86, 15.76], [-7.76, -3.14, 17.46], [-5.2, 4.31, 17.72], [-6.36, 0.82, 17.66], [-8.94, -6.6, 17.43], [-8.83, -0.41, 17.16], [-11.78, -1.75, 17.45], [-10.45, -4.18, 17.59], [-4.04, 1.88, 17.48], [-6.13, -5.21, 6.62], [-8.3, 3.84, 7.01], [-6.48, -2.73, 7.52], [-7.26, -7.44, 7.58], [-10.37, 0.71, 7.51], [-5.5, 9.49, 8.23], [-7.65, 6.55, 8.33], [-4.47, -1.66, 8.62], [-10.44, 3.14, 8.7], [-8.22, 1.82, 8.77], [-5.53, -4.09, 9.46], [-2.52, -0.53, 9.69], [-8.5, 4.33, 9.78], [-7.4, -6.71, 10.13], [-3.49, -2.85, 10.72], [-6.61, 5.58, 10.86], [-7.24, 0.63, 10.91], [-9.62, 1.97, 10.95], [-4.94, -0.65, 11.08], [-1.41, -1.7, 11.96], [-5.76, -3.21, 11.99], [-6.57, -8.06, 12.28], [-8.85, 4.88, 12.42], [-6.84, -5.51, 13.06], [-3.87, -2.13, 13.21], [-9.9, 2.69, 13.45], [-7.62, 1.22, 13.56], [-10.79, 0.39, 14.47], [-6.23, -2.57, 14.54], [-2.03, -1.07, 14.55], [-7.83, 3.65, 14.56], [-7.09, -7.46, 15.67], [-2.92, -3.43, 15.31], [-5.3, 9.53, 15.57], [-7.24, -4.77, 15.55], [-4.86, -5.92, 15.76], [-6.55, 6.59, 17.43], [-6.4, -5.43, 17.7], [-7.57, -8.92, 17.67], [-7.68, 3.13, 17.35], [-2.32, -0.44, 17.25], [-5.25, -1.76, 17.39], [-3.9, -4.19, 17.6], [-10.55, 1.89, 17.54], [-9.09, -0.52, 29.22], [-11.7, -1.74, 29.16], [-11.06, 0.09, 27.22], [-9.72, -2.35, 27.22], [-9.09, -0.52, 25.23], [-11.7, -1.74, 25.23], [-11.06, 0.08, 23.28], [-9.72, -2.35, 23.27], [-9.1, -0.53, 21.29], [-11.7, -1.74, 21.29], [-11.04, 0.1, 19.33], [-9.67, -2.29, 19.18], [-7.7, -9.05, 29.22], [-2.53, -0.52, 29.16], [-1.88, 1.31, 27.22], [-5.89, 8.62, 27.22], [-7.7, -9.05, 25.23], [-2.52, -0.52, 25.23], [-1.89, 1.3, 23.28], [-5.89, 8.61, 23.27], [-7.72, -9.08, 21.28], [-2.53, -0.52, 21.29], [-1.93, 1.32, 19.25], [-5.92, 8.6, 19.27], [-6.42, -5.39, 29.22], [-9.03, -6.61, 29.16], [-8.39, -4.78, 27.22], [-7.06, -7.22, 27.22], [-6.42, -5.4, 25.23], [-9.03, -6.61, 25.23], [-8.39, -4.78, 23.28], [-7.06, -7.23, 23.28], [-6.41, -5.38, 21.33], [-9.04, -6.62, 21.32], [-8.41, -4.78, 19.33], [-7.02, -7.22, 19.45], [-10.37, -4.18, 29.22], [-5.2, 4.35, 29.16], [-4.55, 6.18, 27.22], [-3.22, 3.74, 27.22], [-10.37, -4.18, 25.23], [-5.19, 4.35, 25.23], [-4.55, 6.19, 23.28], [-3.21, 3.75, 23.28], [-10.37, -4.16, 21.26], [-5.19, 4.37, 21.34], [-4.59, 6.17, 19.33], [-3.24, 3.73, 19.33], [-6.53, 6.79, 29.22], [-3.81, -4.18, 29.16], [-3.16, -2.35, 27.22], [-7.16, 4.96, 27.22], [-6.53, 6.79, 25.23], [-3.8, -4.18, 25.23], [-3.17, -2.35, 23.27], [-7.17, 4.97, 23.27], [-6.53, 6.8, 21.29], [-3.79, -4.15, 21.29], [-3.13, -2.33, 19.19], [-7.2, 4.94, 19.32], [-3.86, 1.92, 29.22], [-6.48, 0.7, 29.16], [-5.83, 2.53, 27.22], [-4.5, 0.09, 27.22], [-3.86, 1.91, 25.23], [-6.47, 0.7, 25.23], [-5.84, 2.52, 23.28], [-4.5, 0.08, 23.28], [-3.84, 1.92, 21.32], [-6.5, 0.67, 21.31], [-5.81, 2.51, 19.45], [-4.48, 0.09, 19.3], [-7.81, 3.13, 29.22], [-10.42, 1.92, 29.16], [-9.78, 3.74, 27.22], [-8.44, 1.31, 27.22], [-7.81, 3.13, 25.23], [-10.42, 1.92, 25.23], [-9.77, 3.75, 23.29], [-8.45, 1.3, 23.28], [-7.82, 3.13, 21.31], [-10.4, 1.91, 21.34], [-9.79, 3.74, 19.35], [-8.49, 1.32, 19.24], [-5.14, -1.74, 29.22], [-7.75, -2.96, 29.16], [-7.11, -1.13, 27.22], [-5.78, -3.57, 27.22], [-5.14, -1.74, 25.23], [-7.75, -2.96, 25.23], [-7.12, -1.14, 23.28], [-5.77, -3.56, 23.27], [-5.12, -1.74, 21.28], [-7.76, -2.95, 21.3], [-7.14, -1.13, 19.26], [-5.8, -3.55, 19.34]], "relaxed_positions_A": [[-4.9, 4.54, 6.62], [-9.52, -5.9, 7.01], [-5.26, 7.02, 7.52], [-6.03, 2.31, 7.58], [-3.81, 0.71, 7.51], [-6.72, -0.26, 8.23], [-8.88, -3.19, 8.33], [-11.03, -1.66, 8.62], [-3.88, 3.14, 8.7], [-1.66, 1.82, 8.77], [-4.31, 5.66, 9.46], [-9.08, -0.53, 9.69], [-9.73, -5.42, 9.78], [-6.17, 3.03, 10.13], [-10.05, -2.85, 10.72], [-7.84, -4.17, 10.86], [-0.68, 0.63, 10.91], [-3.06, 1.97, 10.95], [-11.5, -0.65, 11.08], [-7.97, -1.7, 11.96], [-4.53, 6.54, 11.99], [-5.34, 1.69, 12.28], [-10.07, -4.86, 12.42], [-5.62, 4.24, 13.06], [-10.43, -2.14, 13.23], [-3.32, 2.7, 13.46], [-1.01, 1.24, 13.63], [-4.24, 0.41, 14.42], [-4.99, 7.19, 14.57], [-8.59, -1.04, 14.51], [-9.06, -6.09, 14.66], [-5.87, 2.28, 15.68], [-9.44, -3.4, 15.36], [-6.52, -0.18, 15.55], [-6.0, 4.98, 15.56], [-3.64, 3.87, 15.77], [-7.78, -3.17, 17.54], [-5.2, 4.29, 17.74], [-6.36, 0.8, 17.71], [-8.98, -6.61, 17.5], [-8.8, -0.48, 17.2], [-11.81, -1.78, 17.51], [-10.45, -4.17, 17.64], [-4.05, 1.89, 17.52], [-6.13, -5.21, 6.62], [-8.3, 3.84, 7.01], [-6.48, -2.73, 7.52], [-7.26, -7.44, 7.58], [-10.37, 0.71, 7.51], [-5.5, 9.49, 8.23], [-7.65, 6.55, 8.33], [-4.47, -1.66, 8.62], [-10.44, 3.14, 8.7], [-8.22, 1.82, 8.77], [-5.53, -4.09, 9.46], [-2.52, -0.53, 9.69], [-8.5, 4.33, 9.78], [-7.4, -6.71, 10.13], [-3.49, -2.85, 10.72], [-6.61, 5.58, 10.86], [-7.24, 0.63, 10.91], [-9.62, 1.97, 10.95], [-4.94, -0.65, 11.08], [-1.41, -1.7, 11.96], [-5.76, -3.21, 11.99], [-6.57, -8.06, 12.28], [-8.85, 4.88, 12.42], [-6.87, -5.5, 13.1], [-3.85, -2.14, 13.22], [-9.89, 2.71, 13.44], [-7.59, 1.24, 13.58], [-10.79, 0.43, 14.44], [-6.22, -2.55, 14.54], [-2.03, -1.03, 14.58], [-7.84, 3.67, 14.59], [-7.11, -7.46, 15.78], [-2.89, -3.42, 15.35], [-5.27, 9.54, 15.61], [-7.21, -4.76, 15.6], [-4.84, -5.96, 15.79], [-6.56, 6.53, 17.51], [-6.41, -5.45, 17.74], [-7.59, -8.95, 17.74], [-7.69, 3.14, 17.44], [-2.32, -0.5, 17.31], [-5.28, -1.79, 17.46], [-3.89, -4.2, 17.63], [-10.59, 1.84, 17.56], [-9.1, -0.54, 29.28], [-11.71, -1.76, 29.21], [-11.07, 0.07, 27.27], [-9.73, -2.37, 27.28], [-9.1, -0.54, 25.29], [-11.7, -1.76, 25.28], [-11.07, 0.06, 23.32], [-9.73, -2.37, 23.31], [-9.1, -0.55, 21.36], [-11.71, -1.76, 21.34], [-11.07, 0.09, 19.4], [-9.69, -2.31, 19.26], [-7.71, -9.07, 29.28], [-2.54, -0.54, 29.21], [-1.89, 1.29, 27.27], [-5.89, 8.59, 27.28], [-7.71, -9.07, 25.29], [-2.53, -0.54, 25.28], [-1.9, 1.28, 23.33], [-5.9, 8.59, 23.32], [-7.73, -9.1, 21.35], [-2.53, -0.55, 21.33], [-1.93, 1.28, 19.31], [-5.93, 8.55, 19.34], [-6.43, -5.42, 29.28], [-9.04, -6.63, 29.21], [-8.4, -4.81, 27.27], [-7.06, -7.24, 27.28], [-6.43, -5.42, 25.29], [-9.04, -6.63, 25.28], [-8.4, -4.8, 23.32], [-7.07, -7.25, 23.32], [-6.42, -5.4, 21.4], [-9.05, -6.64, 21.35], [-8.41, -4.79, 19.39], [-7.04, -7.23, 19.48], [-10.38, -4.2, 29.28], [-5.2, 4.33, 29.21], [-4.56, 6.16, 27.27], [-3.23, 3.72, 27.28], [-10.38, -4.2, 25.29], [-5.2, 4.33, 25.28], [-4.56, 6.17, 23.33], [-3.22, 3.73, 23.31], [-10.38, -4.18, 21.32], [-5.2, 4.35, 21.38], [-4.59, 6.13, 19.39], [-3.25, 3.71, 19.37], [-6.54, 6.77, 29.28], [-3.82, -4.2, 29.21], [-3.17, -2.37, 27.27], [-7.17, 4.94, 27.28], [-6.54, 6.77, 25.29], [-3.81, -4.2, 25.28], [-3.17, -2.37, 23.32], [-7.18, 4.94, 23.31], [-6.54, 6.77, 21.36], [-3.81, -4.19, 21.33], [-3.14, -2.37, 19.28], [-7.19, 4.91, 19.4], [-3.87, 1.89, 29.28], [-6.48, 0.68, 29.21], [-5.84, 2.5, 27.27], [-4.51, 0.07, 27.28], [-3.87, 1.89, 25.29], [-6.48, 0.68, 25.28], [-5.84, 2.49, 23.32], [-4.51, 0.06, 23.31], [-3.85, 1.89, 21.38], [-6.51, 0.64, 21.33], [-5.8, 2.5, 19.49], [-4.47, 0.08, 19.34], [-7.82, 3.11, 29.28], [-10.43, 1.9, 29.21], [-9.79, 3.72, 27.27], [-8.45, 1.28, 27.28], [-7.82, 3.11, 25.29], [-10.43, 1.89, 25.28], [-9.79, 3.73, 23.33], [-8.45, 1.28, 23.32], [-7.82, 3.1, 21.36], [-10.41, 1.89, 21.37], [-9.79, 3.71, 19.37], [-8.52, 1.27, 19.27], [-5.15, -1.76, 29.28], [-7.76, -2.98, 29.21], [-7.12, -1.15, 27.27], [-5.79, -3.59, 27.28], [-5.15, -1.76, 25.29], [-7.76, -2.98, 25.28], [-7.12, -1.16, 23.33], [-5.78, -3.58, 23.32], [-5.13, -1.75, 21.34], [-7.76, -2.97, 21.34], [-7.14, -1.15, 19.33], [-5.79, -3.59, 19.39]], "largest_force_eV_per_A": 0.025}, "notes_on_the_results": {"warnings": ["The interface has rearranged, moving an atom of Cu in Cu₆Sn₅ by 2.3 Å. The work includes that, and another search could end elsewhere."]}, "run_times": ["structure search with the learned potential PET-MAD and D3 (184 atoms): 455 s on 16 vCPUs (AMD EPYC).", "r²SCAN+rVV10 relaxation of a slab in our DFT code, 8 runs (88 to 184 atoms): 72 to 3,722 s each on 16 vCPUs (AMD EPYC, Intel Xeon).", "r²SCAN+rVV10 single point of a slab in our DFT code, 3 runs (184 atoms): 414 to 647 s each on 60 vCPUs (AMD EPYC).", "r²SCAN+rVV10 single point of a slab in our DFT code, 4 runs (88 to 96 atoms): 78 to 276 s each on 16 vCPUs (AMD EPYC, Intel Xeon)."]}